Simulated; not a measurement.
{"formula": "C16H11NO2", "space_group": "P-1", "property": "Bader charges", "method": {"name": "r²SCAN+rVV10, with Bader's analysis of the density", "program": "our DFT code", "known_error": "In our tests on over 100 crystals, our DFT code's and VASP's mean charges of an element differed by 0.01 e in the median, and by about 0.3 e at most, in perchlorates, where our DFT code's match a calculation with all the electrons."}, "notes": ["Sites are numbered by element in the order of the structure's list, and are given only where an element's atoms differ by 0.05 e or more.", "A Bader charge is not an oxidation state: in a salt it's usually smaller, and in an alloy it also counts how the atoms share the space.", "Our own script averages the atoms' charges, and gives any maximum of the density on a bond between two like atoms of a non-metal or metalloid to those atoms.", "The remaining notes are on the crystal's structure and ground state.", "In a crystal of molecules, the gap in r²SCAN+rVV10 was typically 35 to 45% narrower than by G₀W₀ in our tests."], "structure": {"cell": {"a": 7.382, "b": 7.912, "c": 10.792, "alpha": 82.07, "beta": 91.42, "gamma": 67.43}, "sites": [["C", "2i", 0.0067, 0.1699, 0.1064], ["C", "2i", 0.0294, 0.983, 0.7075], ["C", "2i", 0.0586, 0.2589, 0.0009], ["C", "2i", 0.0834, 0.6499, 0.0986], ["C", "2i", 0.1066, 0.0698, 0.2271], ["C", "2i", 0.1445, 0.6059, 0.5558], ["C", "2i", 0.1859, 0.8273, 0.893], ["C", "2i", 0.216, 0.5053, 0.6752], ["C", "2i", 0.2269, 0.5335, 0.4503], ["C", "2i", 0.2743, 0.6463, 0.0952], ["C", "2i", 0.3028, 0.0316, 0.2729], ["C", "2i", 0.3287, 0.7365, 0.9923], ["C", "2i", 0.3674, 0.3309, 0.6894], ["C", "2i", 0.3764, 0.9183, 0.404], ["C", "2i", 0.3795, 0.3608, 0.4637], ["C", "2i", 0.4509, 0.258, 0.5836], ["H", "2i", -0.0145, 0.9443, 0.3866], ["H", "2i", 0.0471, 0.5764, 0.1801], ["H", "2i", 0.0219, 0.7394, 0.5457], ["H", "2i", 0.1532, 0.5631, 0.7572], ["H", "2i", 0.1713, 0.6133, 0.3575], ["H", "2i", 0.2049, 0.2594, -0.0013], ["H", "2i", 0.3262, 0.9389, 0.7531], ["H", "2i", 0.3821, 0.57, 0.1739], ["H", "2i", 0.422, 0.2516, 0.7823], ["H", "2i", 0.447, 0.3032, 0.3828], ["H", "2i", 0.476, 0.7341, 0.9874], ["O", "2i", 0.2901, 0.9791, 0.4937], ["O", "2i", 0.4171, 0.0878, 0.2148], ["N", "2i", 0.2004, 0.9223, 0.7782]], "relaxed_in": "r²SCAN+rVV10", "starting_structure": "a measured one from the Crystallography Open Database"}, "values": {"mean_charges_e": {"C": 0.16, "H": 0.11, "O": -1.19, "N": -1.35}, "charges_of_unlike_sites_e": {"C1": -0.02, "C2": 0.48, "C3": -0.01, "C4": -0.03, "C5": -0.01, "C6": -0.04, "C7": 0.37, "C8": -0.03, "C9": -0.02, "C10": -0.03, "C11": 0.95, "C12": 0.0, "C13": -0.05, "C14": 0.99, "C15": -0.02, "C16": -0.02, "H1": 0.14, "H2": 0.04, "H3": 0.08, "H4": 0.06, "H5": 0.05, "H6": 0.06, "H7": 0.53, "H8": 0.04, "H9": 0.07, "H10": 0.08, "H11": 0.07}, "mean_basin_volumes_Å3": {"C": 10.3, "H": 6.1, "O": 17.4, "N": 14.9}}, "ground_state": {"method": "r²SCAN+rVV10", "program": "our DFT code", "energy_above_hull_meV_per_atom": 211, "magnetic_order": "none"}, "notes_on_the_results": {"notes": ["The remaining notes are on the crystal's structure and ground state.", "Its volume ends 7% smaller and its cell's b ends 7% shorter than in the measured structure from which it began. The calculation leaves out thermal and zero-point expansion."]}, "run_times": {"this_property": ["Our DFT code, r²SCAN+rVV10 single point with Bader charges (60 atoms, 75 k-points): 18 s on 16 vCPUs (AMD EPYC)."]}}